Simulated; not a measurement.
{"series": "TiI2* + H* → TiI* + HI*, on the clean faces of conductors", "what_changes": "the face", "about": "These values are gathered from the members' own records, and the series may have further members that aren't given here. A pair of members is compared in the methods that have both. The methods disagree on it if two put it in opposite orders, each by more than any stated margin, and it's otherwise too close to tell if one is within that margin. Signs are counted likewise. A percentage is null where the mean size is within the margin. Agreement between methods doesn't show that they're right.", "quantities": [{"quantity": "the reaction's energy, in eV", "methods_and_checks": ["Plane-wave PAW DFT. rev-vdW-DF2 made the structures and vibrations, from starts that learned potentials proposed, and r²SCAN+rVV10, optB88-vdW and RPBE are single points on those structures. optB88-vdW is close kin to rev-vdW-DF2, so their agreement shows little, and RPBE has no dispersion, so it binds large fragments too weakly. A star marks what is adsorbed. Each fragment is alone in its cell on a clean face, where a film that grows is crowded and rough. Energies are electronic, with no zero-point energy unless they say so. Against 9 binding energies of H, O and small molecules on Ru, Rh and Ir, derived from measurements, the mean absolute error was 0.33 eV (29% of the mean size) in rev-vdW-DF2, 0.49 (43%) in r²SCAN+rVV10, 0.33 (29%) in optB88-vdW and 0.29 (25%) in RPBE. In rev-vdW-DF2, all of them were too strong. RPBE's error is mostly that of NH₃ and two alkanes, which it binds too weakly or not at all. In rev-vdW-DF2, 7 differences between them of over 0.2 eV (0.61 on average) were 25% off, and 100% had the right sign. So rev-vdW-DF2 missed our pass mark (0.2 eV and 25%, with differences under 50% off and 85% right in sign). Trends between faces are barely tested. No measured case had a halogen, a precursor or a large ligand, or was on Mo or a compound. In all 26 whole reactions that were checked against tabulated enthalpies (of metal halides, carbonyls and RuO₄), all four methods put the way from the gaseous precursor to the film too far uphill, by a mean 1.6 to 1.9 eV a molecule (47% to 57% of the mean size). Their spread doesn't show this error, and how it's shared among the steps is unknown."], "members": [{"member": "Al₃Ti(110)", "rev-vdW-DF2": 2.0, "r²SCAN+rVV10": 2.06, "optB88-vdW": 2.0, "RPBE": 1.61}, {"member": "TiN(100)", "rev-vdW-DF2": 2.41, "r²SCAN+rVV10": 2.62, "optB88-vdW": 2.49, "RPBE": 2.28}, {"member": "TiSi(210)", "rev-vdW-DF2": 2.14, "r²SCAN+rVV10": 2.07, "optB88-vdW": 2.12, "RPBE": 1.93}, {"member": "Ti₅Si₃(0001)", "note": "TiI2* has no spin in r²SCAN+rVV10, which would make the slab a stronger magnet. Its energy includes rev-vdW-DF2's change with spin less the clean slab's, of -0.06 eV. H* has no spin in r²SCAN+rVV10, which would make the slab a stronger magnet. Its energy includes rev-vdW-DF2's change with spin less the clean slab's, of -0.03 eV. H* had the program's warning on its electronic state: changed order, unconfirmed state. TiI* has no spin in r²SCAN+rVV10, which would make the slab a stronger magnet. Its energy includes rev-vdW-DF2's change with spin less the clean slab's, of -0.07 eV. HI* has no spin in r²SCAN+rVV10, which would make the slab a stronger magnet. Its energy includes rev-vdW-DF2's change with spin less the clean slab's, of -0.01 eV. HI* had the program's warning on its electronic state: unconfirmed state.", "rev-vdW-DF2": 2.89, "r²SCAN+rVV10": 3.12, "optB88-vdW": 2.94, "RPBE": 2.87}, {"member": "γ-TiAl(110)", "note": "TiI2* has a moment, but r²SCAN+rVV10 would make the whole slab a magnet. So that method ran without spin, and its energy includes rev-vdW-DF2's change with spin, of -0.02 eV. TiI2* has a moment in RPBE that differs from rev-vdW-DF2's by over 2 μB, so that energy may include the slab's own magnetism. TiI* has a moment, but r²SCAN+rVV10 would make the whole slab a magnet. So that method ran without spin, and its energy includes rev-vdW-DF2's change with spin, of -0.04 eV.", "rev-vdW-DF2": 2.36, "r²SCAN+rVV10": 2.61, "optB88-vdW": 2.37, "RPBE": 2.15}], "agreement": {"margin": 0.05, "all methods but RPBE": {"on_each_member's_sign": {"agree": 5, "disagree": 0}, "on_each_pair's_order": {"agree": 8, "disagree": 0, "too_close_to_tell": 2}}, "all methods": {"on_each_member's_sign": {"agree": 5, "disagree": 0}, "on_each_pair's_order": {"agree": 8, "disagree": 0, "too_close_to_tell": 2}}, "r²SCAN+rVV10 against rev-vdW-DF2": {"on_each_member's_sign": {"agree": 5, "disagree": 0}, "on_each_pair's_order": {"agree": 8, "disagree": 0, "too_close_to_tell": 2}, "mean_difference": 0.136, "mean_absolute_difference_as_percent_of_the_mean_size": 6.9, "mean_absolute_difference_in_changes_between_members_as_percent_of_their_mean_size": 39.5}, "optB88-vdW against rev-vdW-DF2": {"on_each_member's_sign": {"agree": 5, "disagree": 0}, "on_each_pair's_order": {"agree": 9, "disagree": 0, "too_close_to_tell": 1}, "mean_difference": 0.024, "mean_absolute_difference_as_percent_of_the_mean_size": 1.4, "mean_absolute_difference_in_changes_between_members_as_percent_of_their_mean_size": 12.2}, "RPBE against rev-vdW-DF2": {"on_each_member's_sign": {"agree": 5, "disagree": 0}, "on_each_pair's_order": {"agree": 9, "disagree": 0, "too_close_to_tell": 1}, "mean_difference": -0.192, "mean_absolute_difference_as_percent_of_the_mean_size": 8.1, "mean_absolute_difference_in_changes_between_members_as_percent_of_their_mean_size": 40.0}}}, {"quantity": "the barrier, as the rise from the reactants to the highest of them, the top and the products, in eV", "methods_and_checks": ["Plane-wave PAW DFT. rev-vdW-DF2 made the structures and vibrations, from starts that learned potentials proposed, and r²SCAN+rVV10, optB88-vdW and RPBE are single points on those structures. optB88-vdW is close kin to rev-vdW-DF2, so their agreement shows little, and RPBE has no dispersion, so it binds large fragments too weakly. A star marks what is adsorbed. Each fragment is alone in its cell on a clean face, where a film that grows is crowded and rough. Energies are electronic, with no zero-point energy unless they say so. Against 15 barriers of small molecules on Ru, Rh, Ir and NiAl, derived from measurements (three are those of functionals that match molecular beams, one of them RPBE), the mean absolute error was 0.41 eV (46% of the mean size) in rev-vdW-DF2, 0.50 (55%) in r²SCAN+rVV10, 0.35 (39%) in optB88-vdW and 0.16 (18%) in RPBE. On average rev-vdW-DF2 put the 7 from the gas 0.56 eV (77%) too low, the 5 splittings on the surface 0.29 eV (31%) too low and the 3 recombinations 0.28 eV (22%) too high. In rev-vdW-DF2, 29 differences between them of over 0.2 eV (0.87 on average) were 58% off, and 86% had the right sign. So rev-vdW-DF2 missed our pass mark (0.2 eV and 25%, with differences under 50% off and 85% right in sign). RPBE met it. Trends between faces are barely tested. No measured case had a halogen, a precursor or a large ligand, or was on Mo or a silicide. In all 26 whole reactions that were checked against tabulated enthalpies (of metal halides, carbonyls and RuO₄), all four methods put the way from the gaseous precursor to the film too far uphill, by a mean 1.6 to 1.9 eV a molecule (47% to 57% of the mean size). Their spread doesn't show this error, and how it's shared among the steps is unknown."], "members": [{"member": "Al₃Ti(110)", "note": "On the lowest proposed path DFT couldn't converge this step's saddle, so the barrier is only an estimate, which may be too high or too low. ", "rev-vdW-DF2": 2.01, "r²SCAN+rVV10": 2.08, "optB88-vdW": 2.02, "RPBE": 1.71}, {"member": "TiN(100)", "note": "The saddle's mode hardly changes the reacting Ti–I or I–H distance, so it's mainly another motion, such as a turn, a slide or an approach to the slab.", "rev-vdW-DF2": 2.41, "r²SCAN+rVV10": 2.75, "optB88-vdW": 2.49, "RPBE": 2.43}, {"member": "TiSi(210)", "note": "On the lowest proposed path DFT found no saddle, and its products relaxed straight back to the reactants. The path may rise further, so the barrier is a lower bound for it.", "rev-vdW-DF2": 2.31, "r²SCAN+rVV10": 2.21, "optB88-vdW": 2.29, "RPBE": 2.12}, {"member": "γ-TiAl(110)", "note": "On the lowest proposed path DFT couldn't converge this step's saddle, so the barrier is only an estimate, which may be too high or too low. TiI2* has a moment, but r²SCAN+rVV10 would make the whole slab a magnet. So that method ran without spin, and its energy includes rev-vdW-DF2's change with spin, of -0.02 eV. TiI2* has a moment in RPBE that differs from rev-vdW-DF2's by over 2 μB, so that energy may include the slab's own magnetism. TiI* has a moment, but r²SCAN+rVV10 would make the whole slab a magnet. So that method ran without spin, and its energy includes rev-vdW-DF2's change with spin, of -0.04 eV. The top has a moment, but r²SCAN+rVV10 would make the whole slab a magnet. So that method ran without spin, and its energy includes rev-vdW-DF2's change with spin, of -0.04 eV. ", "rev-vdW-DF2": 2.36, "r²SCAN+rVV10": 2.61, "optB88-vdW": 2.37, "RPBE": 2.22}], "agreement": {"margin": 0.05, "all methods but RPBE": {"on_each_member's_sign": {"agree": 4, "disagree": 0}, "on_each_pair's_order": {"agree": 4, "disagree": 0, "too_close_to_tell": 2}}, "all methods": {"on_each_member's_sign": {"agree": 4, "disagree": 0}, "on_each_pair's_order": {"agree": 4, "disagree": 0, "too_close_to_tell": 2}}, "r²SCAN+rVV10 against rev-vdW-DF2": {"on_each_member's_sign": {"agree": 4, "disagree": 0}, "on_each_pair's_order": {"agree": 4, "disagree": 0, "too_close_to_tell": 2}, "mean_difference": 0.14, "mean_absolute_difference_as_percent_of_the_mean_size": 8.4, "mean_absolute_difference_in_changes_between_members_as_percent_of_their_mean_size": 120.0}, "optB88-vdW against rev-vdW-DF2": {"on_each_member's_sign": {"agree": 4, "disagree": 0}, "on_each_pair's_order": {"agree": 4, "disagree": 0, "too_close_to_tell": 2}, "mean_difference": 0.02, "mean_absolute_difference_as_percent_of_the_mean_size": 1.3, "mean_absolute_difference_in_changes_between_members_as_percent_of_their_mean_size": 24.0}, "RPBE against rev-vdW-DF2": {"on_each_member's_sign": {"agree": 4, "disagree": 0}, "on_each_pair's_order": {"agree": 4, "disagree": 0, "too_close_to_tell": 2}, "mean_difference": -0.152, "mean_absolute_difference_as_percent_of_the_mean_size": 7.2, "mean_absolute_difference_in_changes_between_members_as_percent_of_their_mean_size": 80.8}}}]}